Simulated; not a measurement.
{"formula": "Mg2Si", "space_group": "Fm-3m", "property": "relaxed structure and ground state", "method": {"name": "vdW-DF3-opt2", "program": "VASP 6.6.1", "in_general": "The crystal is relaxed with density functional theory in VASP, a plane-wave PAW code, using vdW-DF3-opt2, a nonlocal van der Waals functional, with spin. DFT starts from a learned potential's guess (PET-MAD or PET-OMat) where that lies near the starting structure, and from the starting structure too where the guess goes far. A few collinear magnetic orders are tried wherever a moment survives, and the relaxation keeps the starting symmetry unless such an order lowers it. All this is at 0 K, for perfectly ordered crystals, without zero-point energy, spin–orbit coupling or a Hubbard U. VASP gives the energies, forces and stresses, and our own optimiser moves the atoms and the cell, with the stress corrected for the finite cutoff."}, "structure": {"cell": {"a": 6.334}, "sites": [["Mg", "8c", 0.25, 0.25, 0.25], ["Si", "4a", 0, 0, 0]], "relaxed_in": "vdW-DF3-opt2", "starting_structure": "a measured one from the Crystallography Open Database", "before_relaxation": {"space_group": "Fm-3m", "cell": {"a": 6.35}, "sites": [["Mg", "8c", 0.25, 0.25, 0.25], ["Si", "4a", 0, 0, 0]]}}, "values": {"volume_Å3_per_atom": 21.17, "density_g_per_cm3": 2.0, "formation_energy_eV_per_atom": -0.169, "band_gap_eV": 0.22, "least_direct_gap_eV": 1.9, "magnetic_order": "none"}, "measured": ["Measured at an unlisted temperature: a = 6.350 Å (Zeitschrift für Metallkunde 66, 605, 1975; COD 1537740). The relaxed volume is 0.8% smaller."], "notes_on_the_results": {"notes": ["Relaxed Mg₂Si: space group Fm-3m, 3 atoms in the primitive cell, 21.17 Å³ per atom, 2.00 g/cm³", "Neighbours: Mg has 4 Si at 2.74 Å and 6 Mg at 3.17 Å. Si has 8 Mg at 2.74 Å [cube].", "Formation energy: −0.169 eV per atom, from hcp Mg (space group P6_3/mmc) and Si (space group Fd-3m).", "Magnetism: no moments survive from a start with parallel spins.", "Band gap (vdW-DF3-opt2): 0.22 eV, indirect, from Γ to X. The least direct gap is 1.90 eV, at Γ."]}, "run_times": {"this_calculation": ["VASP, vdW-DF3-opt2 single point, 2 runs (3 atoms): 9 s (4×4×4 k-mesh, spin-polarised, light settings) and 26 s (7×7×7 k-mesh) on 16 vCPUs (AMD EPYC).", "The learned potential PET-OMat, finite-difference Hessian to precondition DFT's relaxation (3 atoms): 10 s on 4 vCPUs (AMD EPYC).", "VASP, vdW-DF3-opt2 relaxation (3 atoms, 5×5×5 k-mesh, 3 steps): 25 s on 16 vCPUs (AMD EPYC).", "VASP, vdW-DF3-opt2 single point with band energies (3 atoms, 7×7×7 k-mesh, bands at 101 k-points): 27 s on 16 vCPUs (Intel Xeon).", "Together these used 24 vCPU-minutes."]}}